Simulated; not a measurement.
{"formula": "NaLaNiWO6", "space_group": "P2_1/m", "property": "relaxed structure and formation energy", "method": {"name": "r²SCAN+U (U = 2.4 eV on Ni and 3 eV on W)", "program": "dft", "known_error": "On oxides and halides with a U in our tests, it missed measured formation enthalpies by 0.03 eV per atom and volumes by 1% on average. Its competing phases and elements may have used any of our builds. Put on one zero, their energies agreed within 0.13 meV per atom in nine of ten, but about one magnetic run in fifty ended in another state."}, "notes": ["The values with spin–orbit coupling rest on a further run, with no atom moved and the spins started along c. All the others leave it out.", "The hull is built from a list of measured and predicted phases of these elements, in the same method. Most of those were relaxed by a learned potential and then loosely by DFT, which in a few left the potential's cell as it was.", "The energies of the metals with a U, and of O₂, F₂ and Cl₂, each have a shift that is fitted to measured formation enthalpies.", "A label such as O1 counts that element's sites, in the structure's order.", "The formation energy is relative to bcc Na, double hcp La, Ni's fitted energy, W's fitted energy and O₂'s fitted energy.", "Our list of phases has no other structure of this formula, so none was compared.", "Its gap is called direct or indirect in the zone of the magnetic cell, which is twice as large as the crystal's primitive cell and folds its bands.", "The formation energy isn't corrected for spin–orbit coupling.", "In our tests on oxides of divalent Mn or Ni, the gap in r²SCAN with a U was mostly too narrow, by up to 1.8 eV.", "With spin–orbit coupling a gap in r²SCAN+U is usually too narrow, so it needn't be nearer the real one than the gap without.", "r²SCAN+U can choose the wrong magnetic order, or give one to a crystal that really has none."], "caution": "Some of these results are doubtful; see the notes after them.", "values": {"formation_energy_eV_per_atom": -2.519, "energy_above_hull_meV_per_atom": 0, "band_gap_eV": 3.65, "gap_is_direct": true, "least_direct_gap_eV": 3.65, "density_g_per_cm3": 6.97, "volume_Å3_per_atom": 11.92, "magnetic_order": "antiferromagnetic", "kind_of_order_is_decided_in_this_method": true, "net_moment_μB_per_formula_unit": 0.0, "band_gap_with_spin_orbit_eV": 3.54, "dimensions_of_bonding": 3, "is_polar": false, "nearest_neighbours_Å": {"W–O": 1.81, "Ni–O": 2.04, "La–O": 2.37, "Na–O": 2.39}, "neighbours": {"Na": "12 O at 2.39 to 3.14 Å [distorted NaO₁₂ cuboctahedron]", "La": "11 O at 2.37 to 2.98 Å [1 more O at 3.16 Å]", "Ni": "6 O at 2.04 to 2.08 Å [NiO₆ octahedron, angles 87 to 93°]", "W": "6 O at 1.81 to 2.11 Å [WO₆ octahedron, uneven bonds, angles 82 to 98°]", "O1": "1 W at 1.81 Å, 1 Ni at 2.04 Å (W–O–Ni 152°) and 3 Na (1 at 2.39 and 2 at 2.81 Å)", "O2": "1 Ni at 2.08 Å, 1 W at 2.11 Å (Ni–O–W 157°) and 3 La (1 at 2.37 and 2 at 2.78 Å)", "O3": "1 W at 1.87 Å, 1 Ni at 2.05 Å (W–O–Ni 171°), 2 Na at 2.53 and 2.58 Å and 2 La at 2.91 and 2.98 Å", "O4": "1 W at 1.96 Å, 1 Ni at 2.06 Å (W–O–Ni 152°), 2 La at 2.50 Å and 2 Na at 3.09 and 3.10 Å"}, "shortest_distances_of_other_pairs_Å": {"Na–W": 3.22, "Na–Ni": 3.32, "La–Ni": 3.38, "La–W": 3.47, "Ni–W": 3.73, "Na–Na": 3.78, "La–La": 3.89, "Na–La": 3.91}, "lowest_mixture_of_other_formulas": [{"formula": "La2WO6", "space_group": "P2_12_12_1", "share_of_atoms": 0.45, "formation_energy_eV_per_atom": -3.272, "structure_is_from": "the Materials Project"}, {"formula": "Na2WO4", "space_group": "Fd-3m", "share_of_atoms": 0.35, "formation_energy_eV_per_atom": -2.284, "structure_is_from": "the Materials Project"}, {"formula": "NiO", "space_group": "Fm-3m", "share_of_atoms": 0.2, "formation_energy_eV_per_atom": -1.234, "structure_is_from": "the Materials Project"}], "energy_above_that_mixture_meV_per_atom": 0}, "structure": {"cell": {"a": 5.529, "b": 5.503, "c": 7.837, "beta": 90.24}, "sites": [["Na", "2e", 0.2344, 0.25, 0.5], ["La", "2e", 0.2513, 0.25, -0.0014], ["Ni", "2e", 0.7476, 0.25, 0.7471], ["W", "2e", 0.7503, 0.25, 0.2707], ["O", "2e", 0.6661, 0.25, 0.4933], ["O", "2e", 0.8235, 0.25, 0.0069], ["O", "4f", 0.0148, 0.5058, 0.7192], ["O", "4f", 0.4914, 0.51, 0.7998]], "relaxed_in": "r²SCAN+U (U = 2.4 eV on Ni and 3 eV on W)", "before_relaxation": {"source": "a calculated one from the Open Quantum Materials Database", "space_group": "P2_1/m", "cell": {"a": 5.514, "b": 5.483, "c": 7.814, "beta": 90.26}, "sites": [["Na", "2e", 0.2357, 0.25, 0.4997], ["La", "2e", 0.2518, 0.25, 0.0001], ["Ni", "2e", 0.7459, 0.25, 0.7472], ["W", "2e", 0.7529, 0.25, 0.2704], ["O", "2e", 0.6655, 0.25, 0.4952], ["O", "2e", 0.8254, 0.25, 0.0057], ["O", "4f", 0.0092, 0.5041, 0.7182], ["O", "4f", 0.4915, 0.5075, 0.8003]]}}, "notes_on_the_results": {"notes": ["A learned potential took the relaxation's first steps, and DFT finished it. Its relaxation looked for no distortion of lower symmetry, except any that an order of spins or orbitals brings. A separate calculation of its harmonic phonons, in the same method, gave an imaginary mode. That may mean that the crystal would distort at 0 K, but in a metal or a magnet it can also be only an error of that calculation. These values are for the structure as given.", "Through its 12 O, Na shares faces with 4 Na, 2 La, 4 Ni and 4 W, and corners with 4 Na and 8 La. Through its 11 O, La shares faces with 2 Na, 2 La, 3 Ni and 3 W, edges with 2 La, 1 Ni and 1 W, and corners with 8 Na and 2 La. Through its 6 O, Ni shares faces with 4 Na and 3 La, an edge with 1 La, and corners with 6 W. Through its 6 O, W shares faces with 4 Na and 3 La, an edge with 1 La, and corners with 6 Ni.", "Occupations of the d shells' natural orbitals, out of 1 for each spin, with U = 2.4 eV on Ni and 3 eV on W: Ni, majority 1.00 × 2, 0.99 × 3 and minority 0.99 × 3, 0.14 × 2; W, majority 0.39 × 2, 0.36, 0.35, 0.34 and minority 0.40 × 2, 0.35, 0.34, 0.33.", "Its band edges weren't searched for again with spin–orbit coupling, so its gap with that may be too wide."]}, "run_times": {"relaxation_and_ground_state": ["r²SCAN+U single point, 12 runs: from 9 s (20 atoms, 24 k-points, light settings) to 35 s (40 atoms, 12 k-points, spin-polarised, light settings) on 4 vCPUs (AMD EPYC), summing to 4.3 min.", "r²SCAN+U single point, 5 runs (spin-polarised): from 10 s (40 atoms, 12 k-points, light settings) to 25 s (40 atoms, 80 k-points) on 16 vCPUs (AMD EPYC), summing to 79 s.", "r²SCAN+U relaxation (20 atoms, 36 k-points, spin-polarised, 7 steps): 17 s on 16 vCPUs (AMD EPYC).", "r²SCAN+U single point with band energies, 3 runs (40 atoms, spin-polarised): from 20 s (12 k-points, bands at 13 k-points) to 64 s (80 k-points, bands at 72 k-points) on 16 vCPUs (AMD EPYC), summing to 2.1 min.", "r²SCAN+U+SOC single point with band energies (40 atoms, 12 k-points, bands at 13 k-points): 6.9 min on 16 vCPUs (AMD EPYC).", "Together these used 3.1 vCPU-hours."]}}